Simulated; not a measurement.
{"formula": "Na2SO4", "space_group": "Cmcm", "property": "Seebeck coefficient against doping and temperature", "of": {"carriers": "holes"}, "method": {"name": "Boltzmann equation at a constant relaxation time, on r²SCAN's bands with spin–orbit coupling", "program": "The DFT code and BoltzTraP2 26.3.1", "known_error": "In our only tests with gaps over 1 eV in r²SCAN, on three oxides and TiCoSb, whose gaps reach 2.2 eV, it fell short of all 14 measured coefficients, typically by a third."}, "notes": ["BoltzTraP2 interpolated the bands from 110 k-points that symmetry leaves distinct, and misses further points near the edges by about 2 meV.", "Each mass is that of one parabolic band with as many holes and the same conductivity or Seebeck coefficient.", "The values without an axis are for grains of all orientations side by side.", "While one sign of carrier conducts, the coefficient depends on how the relaxation time changes with energy, and not on its length. The second set of values has scattering in proportion to the density of states, which in doped crystals missed measurements by more, nearly always falling short, and sometimes had the wrong sign.", "Doping only moves the Fermi level in the static crystal's bands, which is crude at 10²¹ per cm³. Phonon drag and polarons are left out, and whether the crystal can be so doped or so heated isn't calculated.", "The remaining notes are on the crystal's structure and ground state.", "The gap in r²SCAN is typically 20 to 30% too narrow, by our tests."], "caution": "Some of these results are doubtful; see the notes after them.", "structure": {"cell": {"a": 5.599, "b": 8.876, "c": 6.934}, "sites": [["Na", "4a", 0, 0, 0], ["Na", "4c", 0, 0.3112, 0.25], ["S", "4c", 0, 0.65, 0.25], ["O", "8f", 0, 0.2541, 0.5767], ["O", "8g", 0.216, 0.5517, 0.25]], "relaxed_in": "r²SCAN", "starting_structure": "a measured one from the Crystallography Open Database"}, "values": {"net_doping_per_cm3": [1e+18, 1e+19, 1e+20, 1e+21], "seebeck_coefficient_microvolt_per_K": {"300 K": [657, 460, 267, 104], "600 K": [755, 557, 360, 175], "900 K": [814, 616, 418, 226]}, "seebeck_coefficient_with_scattering_by_density_of_states_microvolt_per_K": {"300 K": [593, 396, 206, 53], "600 K": [687, 488, 292, 106], "900 K": [745, 547, 349, 155]}, "seebeck_coefficient_by_axis_microvolt_per_K": {"a": {"300 K": [659, 461, 268, 109], "600 K": [764, 566, 369, 186], "900 K": [823, 625, 427, 235]}, "b": {"300 K": [646, 448, 254, 82], "600 K": [733, 535, 338, 152], "900 K": [802, 604, 407, 218]}, "c": {"300 K": [663, 466, 274, 112], "600 K": [759, 561, 364, 176], "900 K": [811, 613, 415, 221]}}, "conductivity_over_relaxation_time_1e18_per_ohm_m_s": {"300 K": [0.0073, 0.073, 0.72, 6.4], "600 K": [0.0055, 0.055, 0.54, 4.8], "900 K": [0.0037, 0.037, 0.37, 3.3]}, "conductivity_over_relaxation_time_by_axis_1e18_per_ohm_m_s": {"a": {"300 K": [0.0087, 0.087, 0.85, 7.6], "600 K": [0.0068, 0.067, 0.67, 6.0], "900 K": [0.0048, 0.048, 0.47, 4.4]}, "b": {"300 K": [0.0055, 0.055, 0.53, 4.2], "600 K": [0.0035, 0.035, 0.34, 2.8], "900 K": [0.0022, 0.022, 0.22, 1.9]}, "c": {"300 K": [0.0079, 0.078, 0.77, 7.4], "600 K": [0.0062, 0.062, 0.61, 5.5], "900 K": [0.0042, 0.042, 0.41, 3.8]}}, "fermi_level_below_the_valence_band_top_eV": {"300 K": [-0.13, -0.07, -0.01, 0.09], "600 K": [-0.33, -0.21, -0.09, 0.04], "900 K": [-0.57, -0.39, -0.21, -0.02]}, "conductivity_mass_in_electron_masses": {"300 K": [3.8, 3.9, 3.9, 4.4], "600 K": [5.1, 5.1, 5.2, 5.9], "900 K": [7.6, 7.6, 7.7, 8.4]}, "seebeck_mass_in_electron_masses": {"300 K": [3.6, 3.6, 3.6, 3.8], "600 K": [3.8, 3.8, 3.8, 3.9], "900 K": [4.0, 4.0, 4.0, 4.0]}, "highest_power_factor_over_relaxation_time_1e10_W_per_m_K2_s": {"300 K": 7.4, "600 K": 15, "900 K": 17}, "doping_at_that_power_factor_per_cm3": {"300 K": 6e+20, "600 K": 1e+21, "900 K": 1e+21}, "seebeck_coefficient_at_that_power_factor_microvolt_per_K": {"300 K": 139, "600 K": 175, "900 K": 226}, "gap_of_these_bands_eV": 5.97}, "ground_state": {"method": "r²SCAN", "program": "dft", "energy_above_hull_meV_per_atom": 0, "magnetic_order": "none"}, "notes_on_the_results": {"notes": ["The bands have a gap of 5.97 eV, against a gap of 5.97 eV without spin–orbit coupling.", "Within 0.3 eV of their top, the valence bands have maxima at the zone-boundary point k = (0, 1, 0) (one valley), at the zone-boundary point k = (0, 0, 0.5) (one valley, 0.18 eV lower) and at the zone-boundary point k = (0, 1, 0) (one valley, 0.30 eV lower). Here k is in the reciprocal axes of the conventional cell. Valleys with a barrier of under 15 meV between them count as one.", "The highest power factor is sought among the dopings of 10¹⁷ to 10²¹ per cm³ that give the coefficient the carriers' own sign, and leave the Fermi level within 0.5 eV of the gap. At 600 and 900 K it is still rising at one of those limits."]}, "run_times": {"this_property": ["r²SCAN+SOC single point with band energies, 3 runs (14 atoms, 60 k-points): from 14 s (bands at 25 k-points) to 23 s (bands at 73 k-points) on 16 vCPUs (Intel Xeon), summing to 53 s.", "BoltzTraP2, band interpolation and Boltzmann transport (14 atoms, 7 bands, 110 irreducible k-points): 6 s on 4 vCPUs (AMD EPYC).", "BoltzTraP2, band interpolation and search for valleys (14 atoms, 7 bands, 110 irreducible k-points): 3 s on 4 vCPUs (AMD EPYC).", "Together these used 15 vCPU-minutes."]}}